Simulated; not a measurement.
{"formula": "NaZnPO4", "space_group": "P2_1/c", "property": "point defect", "of": {"defect": "interstitial O"}, "method": {"name": "HSE06 supercell at one k-point, with the atoms held where r²SCAN left them after a search in PBEsol, and corrected for its size", "program": "VASP 6.6.1, with our DFT code for the band gap and the permittivities, and pydefect 0.10.1 for the correction", "known_error": "This sort of defect wasn't checked systematically, but donors' levels deeper than 0.1 eV were 0.3 eV from measured ones on average, and anion vacancies' 0.5 eV; it binds localised holes less deeply than our study in r²SCAN, by up to 2 eV in the widest gaps."}, "notes": ["Charges from +2 to −2 were calculated, in a supercell of 112 atoms whose images lie 12.4 Å apart. There, at one mean-value k-point, away from Γ, VASP relaxed 16 defect structures with PBEsol, and then, with r²SCAN, the best at each charge that the defect held. A relaxation stops, often at its first step in the second functional, once it is predicted to gain under 4 meV more in the first or 8 meV in the second, and that gain is counted. One that runs out of steps may have up to 50 meV left. The size correction (after Kumagai and Oba) uses a static permittivity of 4.7 to 5.8 by axis.", "Each charge's spin was chosen at a k-point that splits degenerate levels, and in PBEsol unless another came close there, so a higher one may be the true one. Only its likeliest places were calculated, so a lower one may have been missed. Only the nearest neighbours are listed, so longer bonds may be left out.", "The remaining notes are on the crystal's structure and ground state.", "The gap in r²SCAN is typically 20 to 30% too narrow, by our tests."], "caution": "Some of these results are doubtful; see the notes after them.", "structure": {"cell": {"a": 5.201, "b": 9.957, "c": 8.991, "beta": 124.95}, "sites": [["Na", "4e", 0.2007, 0.1164, 0.4841], ["Zn", "4e", 0.3019, 0.6699, 0.5068], ["P", "4e", 0.4202, 0.0983, 0.2195], ["O", "4e", 0.1126, 0.1265, 0.202], ["O", "4e", 0.3055, 0.6441, 0.087], ["O", "4e", 0.4164, 0.1745, 0.0701], ["O", "4e", 0.4724, 0.553, 0.714]], "relaxed_in": "r²SCAN", "starting_structure": "a calculated one from the Materials Project"}, "values": {"host_band_gap_eV": 5.87, "stable_charges": [1, 0, -2], "transition_levels": [{"charges": "+1/0", "above_valence_band_eV": 0.73, "below_conduction_band_eV": 5.14}, {"charges": "0/-2", "above_valence_band_eV": 3.7, "below_conduction_band_eV": 2.17}]}, "ground_state": {"method": "r²SCAN", "program": "our DFT code", "energy_above_hull_meV_per_atom": 0, "magnetic_order": "none"}, "notes_on_the_results": {"notes": ["VASP then ran HSE06 on four of the defect's structures and on the perfect cell, with the atoms held. Those are the states that were stable in r²SCAN or might become so, and the hybrid hasn't tested any other charge. The valence-band top is the perfect cell's highest level, moved by r²SCAN's step from its k-point to the true top, and the gap of 5.9 eV is HSE06's by our DFT code.", "As the Fermi level rises through the gap, the defect's charge goes from +1 to 0, then −2. (+1/0) lies 0.73 eV above the valence-band top and 5.14 eV below the conduction-band bottom. (0/−2) lies 3.70 eV above the valence-band top and 2.17 eV below the conduction-band bottom. It takes more than one electron at once (negative U), and there the charge −1 lies 0.11 eV higher.", "Counting from the valence-band top, the study from r²SCAN's energies, in the same gap, has (+1/0) at 0.81 eV; (0/−1) unsettled at 2.86 eV; (−1/−2) at 4.31 eV. That study's energy at a charge of −1 isn't plain r²SCAN's, whose self-interaction tends to spread a carrier. The trapped hole's energy is taken from its orbital, as calculated in the same structure without that carrier.", "At a charge of −2, it has 1 P at 1.61 Å, 2 Zn at 2.11 to 2.33 Å and 2 Na at 2.32 to 2.40 Å, and one O atom has moved 1.0 Å away from it. At a charge of 0, it has 1 O at 1.51 Å, and one O atom has moved 0.8 Å away from it. At a charge of +1, with one unpaired electron and 88% of the atoms' spin on two O, it has 1 O at 1.35 Å.", "At a charge of +1, HSE06 leaves a force of 1.3 eV/Å, net of any in the perfect cell, on an atom, so that state might gain up to some tenths of an eV by relaxing. With self-interaction taken out, the study in r²SCAN traps a hole 4.31 eV from the valence-band top, at a charge of −1. Methods can differ by half an eV or more on such a carrier, even on one structure.", "In the study in r²SCAN, the last hole at a charge of +1 is bound hardly more deeply, if at all, than one that traps itself in the perfect crystal, which gains 0.78 eV with its self-interaction avoided. So it may belong or pass to the host, and that charge may not be stable. HSE06 often makes so wide a gap too narrow, by a few tenths of an eV or, in the widest, by over 2 eV, so levels may lie further from one edge or both than is given, and one just inside the true gap may be missed.", "Another form of this crystal is 1 meV per atom lower, so this one may be unstable to a distortion that this supercell can't hold."]}, "run_times": {"this_property": ["Our DFT code, r²SCAN single point (28 atoms, 24 k-points): 13 s on 4 vCPUs (AMD EPYC).", "Our DFT code, HSE06 single point with band energies (28 atoms, 12 k-points, bands at 2 k-points): 97 s on 16 vCPUs (AMD EPYC).", "Our DFT code, r²SCAN single point with band energies (28 atoms, 72 k-points, bands at 4 k-points): 10 s on 16 vCPUs (AMD EPYC).", "Our DFT code, r²SCAN DFPT Γ-point phonons, permittivity and Born charges with their ground state (28 atoms, 24 k-points, further k-points of its own for the field's response): 45 s on 16 vCPUs (AMD EPYC).", "pydefect, finite-size charge corrections, 25 runs: 2 to 3 s each on 4 vCPUs, summing to 58 s.", "Its runs, timed or not, include those on the perfect crystal, and the semilocal search for the defect's structures."]}}